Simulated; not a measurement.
{"formula": "SrNiPdSb2", "space_group": "P4/nmm", "property": "band gap", "method": {"name": "HSE06, without phonons or spin–orbit coupling", "program": "dft", "known_error": "In our tests HSE06 closed several narrow gaps, of up to 0.3 eV, and an optical one of 0.75 eV. A zero can also be false where the real crystal has a lower symmetry."}, "structure": {"origin_choice": 2, "cell": {"a": 4.549, "c": 10.745}, "sites": [["Sr", "2c", 0.25, 0.25, 0.2358], ["Ni", "2a", 0.75, 0.25, 0], ["Pd", "2c", 0.25, 0.25, 0.6387], ["Sb", "2b", 0.75, 0.25, 0.5], ["Sb", "2c", 0.25, 0.25, 0.8882]], "relaxed_in": "r²SCAN", "starting_structure": "a calculated one from the Open Quantum Materials Database"}, "values": {"band_gap_eV": 0.0, "band_gap_with_spin_orbit_eV": null}, "ground_state": {"method": "r²SCAN", "program": "dft", "energy_above_hull_meV_per_atom": 31, "band_gap_eV": 0.0, "band_gap_with_spin_orbit_eV": 0.0, "magnetic_order": "none"}, "notes_on_the_results": {"notes": ["HSE06 with spin–orbit coupling wasn't run, since so plain a metal would have no gap with it either."]}, "run_times": {"this_property": ["HSE06 single point with band energies (10 atoms, 72 k-points, bands at 4 k-points): 33 s on 16 vCPUs (AMD EPYC)."]}}